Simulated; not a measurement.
{"formula": "Li2PbO3", "space_group": "C2/c", "property": "spin–orbit splittings at the band edges", "method": {"name": "r²SCAN with spin–orbit coupling", "program": "dft", "known_error": "In our tests on 11 semiconductors with no atom heavier than tellurium, r²SCAN's split-off energies were typically 5% under the measured ones (in Carrier and Wei, arXiv:cond-mat/0403409), while its gaps are usually too narrow, and its spin splittings have had only one test against measurement (Sakano et al., arXiv:1205.3005)."}, "notes": ["The bands, and so the gap, were made self-consistent with spin–orbit coupling, with no atom moved.", "The crystal has an inversion, which with time reversal keeps every level twofold, so no band's spins are split.", "Coordinates of k are in the reciprocal axes of the conventional cell.", "The remaining notes are on the crystal's structure and ground state.", "The gap in r²SCAN is typically 20 to 30% too narrow, by our tests."], "caution": "The crystal's structure or ground state is in some doubt; see the notes after the results.", "structure": {"cell": {"a": 5.398, "b": 9.28, "c": 5.464, "beta": 110.57}, "sites": [["Li", "4e", 0, 0.2425, 0.25], ["Li", "4e", 0, 0.9194, 0.25], ["Pb", "4e", 0, 0.5895, 0.25], ["O", "4c", 0.25, 0.25, 0], ["O", "8f", 0.2427, 0.4205, 0.5098]], "relaxed_in": "r²SCAN", "starting_structure": "a calculated one from the Materials Project"}, "values": {"r²SCAN_gap_without_the_coupling_eV": 1.59, "r²SCAN_gap_with_the_coupling_eV": 1.58, "valence_top_at": "zone-boundary point k = (0, 1, 0)", "conduction_bottom_at": "Γ", "valence_spin_splitting_meV": 0, "valence_spin_splitting_coefficient_α_eV_Å": 0, "conduction_spin_splitting_meV": 0, "conduction_spin_splitting_coefficient_α_eV_Å": 0}, "ground_state": {"method": "r²SCAN", "program": "dft", "energy_above_hull_meV_per_atom": 0, "magnetic_order": "none"}, "notes_on_the_results": {"notes": ["Without the coupling, neither edge is a threefold level that lies clear of the other bands, so no split-off energy is given.", "The remaining notes are on the crystal's structure and ground state.", "Learned potentials relaxed some other structures of this formula and put them higher, and DFT didn't calculate them, so one may still be lower."]}, "run_times": {"this_property": ["r²SCAN+SOC single point with band energies (12 atoms, 84 k-points, with a search for the band edges over many further k-points): 11 s on 16 vCPUs (AMD EPYC)."]}}